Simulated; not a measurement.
{"formula": "V4WRu", "space_group": "Cmmm", "property": "Mössbauer parameters", "of": {"nucleus": "99Ru"}, "method": {"name": "r²SCAN", "program": "dft", "known_error": "In our tests its isomer shifts missed 11 measured ones by 0.06 mm/s on average, of a range of 1.9."}, "notes": ["The parameters are for atoms at rest. Velocities are for the γ ray of 89.4 keV. The coupling is eQVzz, for the excited level's tabulated quadrupole moment Q of +231 mb (Stone, IAEA, INDC(NDS)-0833, 2021).", "The isomer shift is against Ru metal, from the density at the nucleus by a straight line that is fitted to the measured shifts of 11 sites. Four of those are complex ions, which we calculated in salts of our own choice. We haven't compared this nucleus's calculated couplings with measured ones.", "Spin–orbit coupling is left out, which can move the gradients at and beside W. In our tests it moved some heavy elements' by next to nothing, and Bi's in Bi₂Se₃ by over half."], "values": {"sites": {"Ru": {"isomer_shift_mm_per_s": 0.19, "quadrupole_coupling_mm_per_s": 0.18, "Vzz_1e21_V_per_m2": 2.34, "asymmetry": 0.72, "Vzz_axis": "along b"}}}, "structure": {"cell": {"a": 4.244, "b": 9.045, "c": 4.247}, "sites": [["V", "4i", 0, 0.332, 0], ["V", "4j", 0, 0.1666, 0.5], ["W", "2a", 0, 0, 0], ["Ru", "2c", 0.5, 0, 0.5]], "relaxed_in": "r²SCAN", "starting_structure": "a calculated one from the Alexandria database"}, "ground_state": {"method": "r²SCAN", "program": "dft", "energy_above_hull_meV_per_atom": 9, "magnetic_order": "none"}, "notes_on_the_results": {"notes": ["By Löwdin's projections, Ru's d orbitals hold 7.30 electrons, and dxy + dx²−y² − (dxz + dyz)/2 − dz² is +0.02, with z along the axis of Vzz. These counts move charge from anions to cations, so they compare only between sites with like neighbours, and to about 0.03 electron. A positive imbalance makes Vzz more positive, but uneven p orbitals, which aren't counted, often outweigh it."]}, "run_times": {"this_property": ["r²SCAN single point with electric field gradients (6 atoms, 4,800 k-points): 18 s on 16 vCPUs (AMD EPYC).", "r²SCAN single point with electric field gradients (6 atoms, 2,304 k-points): 27 s on 4 vCPUs (AMD EPYC).", "r²SCAN single point (6 atoms, 1,024 k-points): 28 s on 16 vCPUs (AMD EPYC).", "Together these used 14 vCPU-minutes."]}}